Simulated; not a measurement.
{"formula": "CaAg2Sn", "space_group": "Pmmn", "property": "optical response and colour of a metal", "method": {"name": "r²SCAN", "program": "dft", "known_error": "In our tests on 21 metals, its reflectance near 633 nm missed the measured one by 4 percentage points in the median, but by 19 to 28 in copper, TiN and AuAl₂, and in an earlier test by 38 in VN."}, "notes": ["The spectrum is that of independent particles, without local fields or spin–orbit coupling. The free electrons' damping isn't calculated, but taken as 0.1 eV. The transitions between bands are smeared by 0.1 eV, and their lifetimes, which would smooth peaks and dips, are left out.", "A reflectance is a flat surface's at normal incidence, and the colour is that of its mirror reflection in daylight. They and ε are means over polarisations. The film is free-standing and has that mean ε, and the sunlight is AM1.5G. The sphere is far smaller than the wavelength, and a value for a range is a mean over photon energy.", "r²SCAN puts the filled d bands of Ag too high, so any transitions from them begin too low, in a true metal by some tenths of an eV.", "The lowest plasmon is taken as the first energy at which ε₁ rises through zero with an ε₂ under 2, or under 5 if that zero is sharp. The strongest peak of energy loss can lie far higher. Over 8 eV ε₁ often grazes zero, so the plasmon can be many eV wide, and another zero could have counted. Its energy hasn't been tested against measurement."], "structure": {"origin_choice": 2, "cell": {"a": 4.855, "b": 6.541, "c": 5.717}, "sites": [["Ca", "2a", 0.25, 0.25, 0.1433], ["Ag", "4e", 0.25, 0.0231, 0.6323], ["Sn", "2b", 0.25, 0.75, 0.2329]], "relaxed_in": "r²SCAN", "starting_structure": "a calculated one from the Open Quantum Materials Database"}, "values": {"unscreened_plasma_energy_of_free_electrons_eV": 3.11, "least_unscreened_plasma_energy_over_polarisations_eV": 2.76, "polarisation_of_plasmon_and_onset": "along a", "lowest_plasmon_eV": 11.01, "interband_onset_eV": null, "reflectance_percent": {"450 nm": 62, "550 nm": 64, "633 nm": 66, "650 nm": 66}, "permittivity_at_633_nm": {"ε1": -9.9, "ε2": 27}, "interband_ε2": {"0.5 eV": 14, "0.75 eV": 22, "1 eV": 26, "1.25 eV": 31, "1.5 eV": 36, "2 eV": 26, "3 eV": 9.7, "5 eV": 4.6}, "plasmonic_quality_−ε1/ε2_at_633_nm": 0.36, "colour_CIELAB": {"L*": 84, "a*": 2, "b*": 2, "C*": 3}, "sunlight_absorbed_by_an_opaque_piece_percent": 40, "daylight_through_a_10_nm_film_percent": 21, "width_of_hyperbolic_range_eV": 0.0, "absorption_of_a_small_sphere_in_water_um2_per_um3": {"400 to 700 nm": 16, "700 to 1350 nm": 3.2}, "mean_interband_ε2_from_800_to_2500_nm": 26}, "ground_state": {"method": "r²SCAN", "program": "dft", "energy_above_hull_meV_per_atom": 74, "magnetic_order": "none"}, "notes_on_the_results": {"notes": ["The free electrons' plasma energy is 3.11 eV (3.5 along a, 3.0 along b and 2.8 along c). The plasmon is given for light polarised along a, where the crystal conducts best. That polarisation's ε₁ first rises through zero at 0.65 eV, but with an ε₂ of 16 that is too damped to count as a plasmon. The lowest zero that is sharp, or has little loss, is the plasmon at 11.01 eV.", "Up to 8 eV, the mean ε₂ of the transitions between bands has a local peak of 43 at 1.6 eV. For light polarised along a, the ε₂ of the transitions between bands is already over 1 at 0.3 eV, the lowest energy that is looked at, so no onset is given. A clear window, in which it stays under 1 just above the plasmon, is looked for only where the plasmon lies under 5 eV.", "At 633 nm, depending on the polarisation, it reflects 61% along a, 70% along b and 68% along c, a contrast of 9 points.", "The absorption of a small sphere of it in water has no strong, clear peak between 0.5 and 5 eV, but rises to 94 μm² per μm³ by 5 eV. The sphere's plasmon needs ε₁ near −3.5 and a small ε₂.", "From 5.83 eV to 6.22 eV, ε₁ is negative for one polarisation and positive for another, and that is the widest of several such stretches. But to count as hyperbolic it has to be larger in size than ε₂ in both, and no such range is 0.05 eV wide. Within that stretch it comes nearest at 6.04 eV, where ε is −2.0 + 3.7i along a, −3.1 + 4.9i along b and 0.24 + 3.7i along c."]}, "run_times": {"this_property": ["r²SCAN single point with independent-particle optics (8 atoms, 336 k-points, 168-point k-mesh for the optics, 126 bands, k·p interpolation between the k-points): 1.8 min on 4 vCPUs (Intel Xeon)."]}}